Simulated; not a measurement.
{"series": "Core levels after adsorption of compounds of Mo on Mo(110), with half a layer of O in threefold hollows (2×1)", "what_changes": "the ligands", "about": "These values are gathered from the members' own records, and the series may have further members that aren't given here. A pair of members is compared in the methods that have both. The methods disagree on it if two put it in opposite orders, each by more than any stated margin, and it's otherwise too close to tell if one is within that margin. Signs are counted likewise. A percentage is null where the mean size is within the margin. Agreement between methods doesn't show that they're right.", "quantities": [{"quantity": "Mo 3d5/2 binding energy from the Fermi level, in eV", "methods_and_checks": ["Plane-wave PAW DFT in VASP 6.6.1, as the difference of total energies with and without a core hole, corrected on a surface for the hole's periodic images. Each functional takes the same structure, which r²SCAN+rVV10 in our DFT code relaxed, mostly from a learned potential's proposal. Each element's binding energies are tied to one measured line, so the functionals' agreement on their size shows little, and it's their changes between members that test them. The runs have a frozen core, and on our test molecules r²SCAN's 2p shifts of Al, Si, P and S were on average 6 to 7% larger than all-electron PySCF's, by up to 0.6 eV, and some metals' were off by as large a share or more. A small shift whose initial- and final-state parts nearly cancel can be off by a larger one. A member with unlike atoms of an element gives the sort that its note names. Unless the quantity names an element, that atom can be of another element from one member to the next, as the one that binds comes first. Outside metals each face has its own zero, its vacuum level, so a change of binding energy between faces includes that of their potentials, and spectra wouldn't show it as it stands. Members can differ in their site and coverage, and their own records have the known errors."], "members": [{"member": "MoO2Cl2", "note": "3d5/2 of Mo in MoO2Cl2, bonded to 2 O and 2 Cl, and to O and Mo of the surface; its own record has a doubt; its sort is unchecked against measurements", "r²SCAN": 229.84, "RPBE": 229.65, "PBEsol": 229.63}, {"member": "MoOCl4", "note": "3d5/2 of Mo in MoOCl4, bonded to O and 4 Cl, and to O of the surface; its own record has a doubt; its sort is unchecked against measurements", "r²SCAN": 228.76, "RPBE": 228.79, "PBEsol": 228.82}, {"member": "MoCl5", "note": "3d5/2 of Mo in MoCl5, bonded to 5 Cl; its own record has a doubt; its sort is unchecked against measurements", "r²SCAN": 228.98, "RPBE": 228.97, "PBEsol": 228.96}, {"member": "MoF6", "note": "3d5/2 of Mo in MoF6, bonded to 6 F; its own record has a doubt; its sort is unchecked against measurements", "r²SCAN": 229.41, "RPBE": 229.53, "PBEsol": 229.6}, {"member": "Mo(CO)6", "note": "", "r²SCAN": 227.92, "RPBE": 227.95, "PBEsol": 227.88}], "agreement": {"margin": 0.1, "all methods": {"on_each_member's_sign": {"agree": 5, "disagree": 0}, "on_each_pair's_order": {"agree": 9, "disagree": 0, "too_close_to_tell": 1}}, "RPBE against r²SCAN": {"on_each_member's_sign": {"agree": 5, "disagree": 0}, "on_each_pair's_order": {"agree": 10, "disagree": 0}, "mean_difference": -0.004, "mean_absolute_difference_as_percent_of_the_mean_size": 0.0, "mean_absolute_difference_in_changes_between_members_as_percent_of_their_mean_size": 14.7}, "PBEsol against r²SCAN": {"on_each_member's_sign": {"agree": 5, "disagree": 0}, "on_each_pair's_order": {"agree": 9, "disagree": 0, "too_close_to_tell": 1}, "mean_difference": -0.004, "mean_absolute_difference_as_percent_of_the_mean_size": 0.0, "mean_absolute_difference_in_changes_between_members_as_percent_of_their_mean_size": 20.0}}}, {"quantity": "shift of the named atom's line from the free molecule's, in eV", "methods_and_checks": ["Plane-wave PAW DFT in VASP 6.6.1, as the difference of total energies with and without a core hole, corrected on a surface for the hole's periodic images. Each functional takes the same structure, which r²SCAN+rVV10 in our DFT code relaxed, mostly from a learned potential's proposal. Each element's binding energies are tied to one measured line, so the functionals' agreement on their size shows little, and it's their changes between members that test them. The runs have a frozen core, and on our test molecules r²SCAN's 2p shifts of Al, Si, P and S were on average 6 to 7% larger than all-electron PySCF's, by up to 0.6 eV, and some metals' were off by as large a share or more. A small shift whose initial- and final-state parts nearly cancel can be off by a larger one. A member with unlike atoms of an element gives the sort that its note names. Unless the quantity names an element, that atom can be of another element from one member to the next, as the one that binds comes first. Outside metals each face has its own zero, its vacuum level, so a change of binding energy between faces includes that of their potentials, and spectra wouldn't show it as it stands. Members can differ in their site and coverage, and their own records have the known errors."], "members": [{"member": "MoO2Cl2", "note": "3d5/2 of Mo in MoO2Cl2, bonded to 2 O and 2 Cl, and to O and Mo of the surface; counted from free MoO2Cl2's Mo bonded to 2 O and 2 Cl; its own record has a doubt; its sort is unchecked against measurements", "r²SCAN": -4.68, "RPBE": -4.6, "PBEsol": -4.35}, {"member": "MoOCl4", "note": "3d5/2 of Mo in MoOCl4, bonded to O and 4 Cl, and to O of the surface; counted from free MoOCl4's Mo bonded to O and 4 Cl; its own record has a doubt; its sort is unchecked against measurements", "r²SCAN": -6.22, "RPBE": -5.86, "PBEsol": -5.56}, {"member": "MoF6", "note": "3d5/2 of Mo in MoF6, bonded to 6 F; counted from free MoF6's Mo bonded to 6 F; its own record has a doubt; its sort is unchecked against measurements", "r²SCAN": -9.17, "RPBE": -8.49, "PBEsol": -8.16}, {"member": "Mo(CO)6", "note": "", "r²SCAN": -1.83, "RPBE": -1.86, "PBEsol": -1.75}], "agreement": {"margin": 0.1, "all methods": {"on_each_member's_sign": {"agree": 4, "disagree": 0}, "on_each_pair's_order": {"agree": 6, "disagree": 0}}, "RPBE against r²SCAN": {"on_each_member's_sign": {"agree": 4, "disagree": 0}, "on_each_pair's_order": {"agree": 6, "disagree": 0}, "mean_difference": 0.272, "mean_absolute_difference_as_percent_of_the_mean_size": 5.3, "mean_absolute_difference_in_changes_between_members_as_percent_of_their_mean_size": 10.2}, "PBEsol against r²SCAN": {"on_each_member's_sign": {"agree": 4, "disagree": 0}, "on_each_pair's_order": {"agree": 6, "disagree": 0}, "mean_difference": 0.52, "mean_absolute_difference_as_percent_of_the_mean_size": 9.5, "mean_absolute_difference_in_changes_between_members_as_percent_of_their_mean_size": 13.2}}}, {"quantity": "O 1s binding energy from the Fermi level, in eV", "methods_and_checks": ["Plane-wave PAW DFT in VASP 6.6.1, as the difference of total energies with and without a core hole, corrected on a surface for the hole's periodic images. Each functional takes the same structure, which r²SCAN+rVV10 in our DFT code relaxed, mostly from a learned potential's proposal. Each element's binding energies are tied to one measured line, so the functionals' agreement on their size shows little, and it's their changes between members that test them. The runs have a frozen core, and on our test molecules r²SCAN's 2p shifts of Al, Si, P and S were on average 6 to 7% larger than all-electron PySCF's, by up to 0.6 eV, and some metals' were off by as large a share or more. A small shift whose initial- and final-state parts nearly cancel can be off by a larger one. A member with unlike atoms of an element gives the sort that its note names. Unless the quantity names an element, that atom can be of another element from one member to the next, as the one that binds comes first. Outside metals each face has its own zero, its vacuum level, so a change of binding energy between faces includes that of their potentials, and spectra wouldn't show it as it stands. Members can differ in their site and coverage, and their own records have the known errors."], "members": [{"member": "MoO2Cl2", "note": "1s of O in MoO2Cl2, bonded to Mo, and to 3 Mo of the surface; its own record has a doubt; its sort is unchecked against measurements", "r²SCAN": 530.71, "RPBE": 530.77, "PBEsol": 531.02}, {"member": "MoOCl4", "note": "1s of O in MoOCl4, bonded to Mo, and to 3 Mo of the surface; its own record has a doubt; its sort is unchecked against measurements", "r²SCAN": 530.66, "RPBE": 530.73, "PBEsol": 531.0}, {"member": "Mo(CO)6", "note": "", "r²SCAN": 532.15, "RPBE": 532.12, "PBEsol": 532.29}], "agreement": {"margin": 0.1, "all methods": {"on_each_member's_sign": {"agree": 3, "disagree": 0}, "on_each_pair's_order": {"agree": 2, "disagree": 0, "too_close_to_tell": 1}}, "RPBE against r²SCAN": {"on_each_member's_sign": {"agree": 3, "disagree": 0}, "on_each_pair's_order": {"agree": 2, "disagree": 0, "too_close_to_tell": 1}, "mean_difference": 0.0333, "mean_absolute_difference_as_percent_of_the_mean_size": 0.0, "mean_absolute_difference_in_changes_between_members_as_percent_of_their_mean_size": 6.7}, "PBEsol against r²SCAN": {"on_each_member's_sign": {"agree": 3, "disagree": 0}, "on_each_pair's_order": {"agree": 2, "disagree": 0, "too_close_to_tell": 1}, "mean_difference": 0.263, "mean_absolute_difference_as_percent_of_the_mean_size": 0.0, "mean_absolute_difference_in_changes_between_members_as_percent_of_their_mean_size": 13.4}}}, {"quantity": "Cl 2p3/2 binding energy from the Fermi level, in eV", "methods_and_checks": ["Plane-wave PAW DFT in VASP 6.6.1, as the difference of total energies with and without a core hole, corrected on a surface for the hole's periodic images. Each functional takes the same structure, which r²SCAN+rVV10 in our DFT code relaxed, mostly from a learned potential's proposal. Each element's binding energies are tied to one measured line, so the functionals' agreement on their size shows little, and it's their changes between members that test them. The runs have a frozen core, and on our test molecules r²SCAN's 2p shifts of Al, Si, P and S were on average 6 to 7% larger than all-electron PySCF's, by up to 0.6 eV, and some metals' were off by as large a share or more. A small shift whose initial- and final-state parts nearly cancel can be off by a larger one. A member with unlike atoms of an element gives the sort that its note names. Unless the quantity names an element, that atom can be of another element from one member to the next, as the one that binds comes first. Outside metals each face has its own zero, its vacuum level, so a change of binding energy between faces includes that of their potentials, and spectra wouldn't show it as it stands. Members can differ in their site and coverage, and their own records have the known errors."], "members": [{"member": "MoO2Cl2", "note": "2p3/2 of Cl in MoO2Cl2, bonded to Mo; its own record has a doubt; its sort is unchecked against measurements", "r²SCAN": 197.91, "RPBE": 198.01, "PBEsol": 198.04}, {"member": "MoOCl4", "note": "2p3/2 of Cl in MoOCl4, bonded to Mo, and to 2 Mo of the surface; its own record has a doubt; its sort is unchecked against measurements", "r²SCAN": 198.75, "RPBE": 198.81, "PBEsol": 198.89}, {"member": "MoCl5", "note": "2p3/2 of Cl in MoCl5, bonded to Mo, and to 2 Mo of the surface; its own record has a doubt; its sort is unchecked against measurements", "r²SCAN": 199.01, "RPBE": 199.03, "PBEsol": 199.1}], "agreement": {"margin": 0.1, "all methods": {"on_each_member's_sign": {"agree": 3, "disagree": 0}, "on_each_pair's_order": {"agree": 3, "disagree": 0}}, "RPBE against r²SCAN": {"on_each_member's_sign": {"agree": 3, "disagree": 0}, "on_each_pair's_order": {"agree": 3, "disagree": 0}, "mean_difference": 0.06, "mean_absolute_difference_as_percent_of_the_mean_size": 0.0, "mean_absolute_difference_in_changes_between_members_as_percent_of_their_mean_size": 7.3}, "PBEsol against r²SCAN": {"on_each_member's_sign": {"agree": 3, "disagree": 0}, "on_each_pair's_order": {"agree": 3, "disagree": 0}, "mean_difference": 0.12, "mean_absolute_difference_as_percent_of_the_mean_size": 0.1, "mean_absolute_difference_in_changes_between_members_as_percent_of_their_mean_size": 4.5}}}, {"quantity": "shift from the substrate's own line, of a surface atom that the species has changed, in eV", "methods_and_checks": ["Plane-wave PAW DFT in VASP 6.6.1, as the difference of total energies with and without a core hole, corrected on a surface for the hole's periodic images. Each functional takes the same structure, which r²SCAN+rVV10 in our DFT code relaxed, mostly from a learned potential's proposal. Each element's binding energies are tied to one measured line, so the functionals' agreement on their size shows little, and it's their changes between members that test them. The runs have a frozen core, and on our test molecules r²SCAN's 2p shifts of Al, Si, P and S were on average 6 to 7% larger than all-electron PySCF's, by up to 0.6 eV, and some metals' were off by as large a share or more. A small shift whose initial- and final-state parts nearly cancel can be off by a larger one. A member with unlike atoms of an element gives the sort that its note names. Unless the quantity names an element, that atom can be of another element from one member to the next, as the one that binds comes first. Outside metals each face has its own zero, its vacuum level, so a change of binding energy between faces includes that of their potentials, and spectra wouldn't show it as it stands. Members can differ in their site and coverage, and their own records have the known errors."], "members": [{"member": "MoO2Cl2", "note": "3d5/2 of surface Mo bonded to O and 10 Mo, and to O and Mo of the species; its own record has a doubt; its sort is unchecked against measurements", "r²SCAN": 0.03, "RPBE": 0.02, "PBEsol": 0.01}, {"member": "MoOCl4", "note": "3d5/2 of surface Mo bonded to O and 10 Mo, and to O of the species; its own record has a doubt; its sort is unchecked against measurements", "r²SCAN": 0.28, "RPBE": 0.25, "PBEsol": 0.24}, {"member": "MoCl5", "note": "3d5/2 of surface Mo bonded to O and 10 Mo, and to Cl of the species; its own record has a doubt; its sort is unchecked against measurements", "r²SCAN": 0.25, "RPBE": 0.2, "PBEsol": 0.21}, {"member": "MoF6", "note": "3d5/2 of surface Mo bonded to O and 10 Mo, and to F of the species; its own record has a doubt; its sort is unchecked against measurements", "r²SCAN": 0.26, "RPBE": 0.21, "PBEsol": 0.22}, {"member": "Mo(CO)6", "note": "3d5/2 of surface Mo bonded to O and 10 Mo, and to C of the species; its sort is unchecked against measurements", "r²SCAN": 0.1, "RPBE": 0.08, "PBEsol": 0.08}], "agreement": {"margin": 0.1, "all methods": {"on_each_member's_sign": {"agree": 3, "disagree": 0, "too_close_to_tell": 2}, "on_each_pair's_order": {"agree": 6, "disagree": 0, "too_close_to_tell": 4}}, "RPBE against r²SCAN": {"on_each_member's_sign": {"agree": 3, "disagree": 0, "too_close_to_tell": 2}, "on_each_pair's_order": {"agree": 6, "disagree": 0, "too_close_to_tell": 4}, "mean_difference": -0.032, "mean_absolute_difference_as_percent_of_the_mean_size": 17.4, "mean_absolute_difference_in_changes_between_members_as_percent_of_their_mean_size": 16.7}, "PBEsol against r²SCAN": {"on_each_member's_sign": {"agree": 3, "disagree": 0, "too_close_to_tell": 2}, "on_each_pair's_order": {"agree": 6, "disagree": 0, "too_close_to_tell": 4}, "mean_difference": -0.032, "mean_absolute_difference_as_percent_of_the_mean_size": 17.4, "mean_absolute_difference_in_changes_between_members_as_percent_of_their_mean_size": 9.1}}}]}